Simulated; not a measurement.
{"material": "amorphous Sb₃₉Ge₂₈Se₃₃", "nominal_atomic_percent": {"Ge": 28.0, "Sb": 39.0, "Se": 33.0}, "how_its_cells_were_made": "A learned potential (a NEP) cooled 6 melts of about 100 atoms (starting temperature 1200 K) at 0.7 K/ps, under 0.3 GPa, and another, PET-MAD, annealed them. VASP, in r²SCAN+rVV10 without spin, then relaxed each glass's atoms and volume at 0 K. The melts were cooled under a load, which was chosen to bring six trial glasses near their measured densities. So fast a quench leaves more disorder than a real glass has, and the composition may really crystallise or unmix.", "cell": "Number 6 of 6. One cell's values scatter about the glass's.", "atoms_in_the_cell": {"Ge": 29, "Sb": 40, "Se": 34}, "structure": {"method": "A learned potential's quench, last relaxed in r²SCAN+rVV10 by our DFT code.", "cubic_cell_side_angstrom": 14.349, "positions_angstrom": {"Ge": [[7.49, 2.91, 11.79], [9.59, 3.59, 10.75], [11.35, 6.56, 9.19], [1.35, 8.4, 13.13], [13.06, 12.28, 4.94], [0.9, 11.11, 9.91], [13.84, 7.8, 11.55], [10.14, 5.28, 4.64], [1.27, 14.26, 6.95], [13.14, 9.94, 10.64], [14.17, 12.58, 8.24], [12.36, 0.81, 0.45], [11.36, 3.08, 12.34], [4.67, 8.95, 5.94], [5.12, 13.04, 6.38], [1.72, 0.33, 0.17], [7.95, 8.68, 3.68], [10.49, 12.09, 8.63], [9.92, 6.25, 7.0], [4.06, 0.93, 11.2], [13.36, 4.51, 12.16], [6.45, 10.57, 2.86], [3.46, 9.37, 1.81], [5.7, 14.2, 14.18], [6.26, 1.79, 7.88], [3.08, 11.81, 13.11], [14.11, 0.9, 3.39], [5.73, 2.43, 10.17], [12.71, 3.39, 6.24]], "Sb": [[1.56, 1.25, 10.23], [14.22, 5.11, 3.94], [12.75, 6.79, 13.79], [0.93, 8.7, 2.56], [4.42, 4.37, 0.18], [7.15, 8.23, 9.76], [7.69, 12.9, 2.74], [1.88, 6.99, 7.01], [10.56, 4.02, 0.36], [2.24, 3.41, 8.37], [3.61, 0.4, 3.41], [12.01, 8.69, 4.83], [11.36, 11.08, 3.21], [6.01, 10.82, 0.22], [5.79, 6.92, 11.9], [9.11, 11.7, 4.89], [6.69, 8.11, 0.04], [3.89, 1.83, 6.61], [13.89, 5.75, 9.83], [1.0, 6.48, 0.7], [2.67, 5.22, 12.29], [12.43, 9.76, 0.23], [4.28, 4.67, 9.9], [11.1, 9.36, 8.93], [1.05, 2.85, 12.61], [4.69, 6.45, 7.5], [9.85, 1.92, 8.72], [9.72, 13.85, 6.65], [9.25, 8.4, 1.32], [9.45, 8.77, 6.15], [6.36, 6.53, 4.22], [8.21, 3.06, 6.55], [5.41, 10.56, 9.6], [7.1, 4.86, 13.53], [8.71, 1.87, 1.03], [8.92, 11.21, 0.56], [2.83, 9.17, 9.52], [4.78, 6.93, 1.83], [9.27, 9.67, 11.18], [5.71, 2.38, 3.07]], "Se": [[12.86, 3.04, 1.19], [6.11, 10.66, 7.05], [3.46, 9.41, 12.25], [7.29, 0.95, 4.5], [0.65, 10.3, 0.26], [10.46, 0.14, 1.72], [5.04, 13.13, 11.93], [12.01, 0.76, 12.48], [8.05, 0.87, 12.97], [8.78, 12.1, 10.39], [3.21, 13.07, 7.99], [3.42, 13.12, 1.34], [4.22, 10.52, 3.88], [6.81, 13.82, 8.09], [13.31, 10.82, 6.81], [12.4, 2.46, 8.36], [11.1, 3.06, 4.52], [4.58, 3.78, 4.99], [1.86, 1.97, 2.21], [8.2, 4.87, 3.24], [0.99, 13.2, 4.59], [4.13, 1.73, 13.5], [1.22, 12.59, 11.75], [0.5, 2.81, 5.3], [9.78, 5.98, 10.95], [2.01, 6.53, 4.37], [11.49, 6.7, 3.17], [12.15, 14.3, 5.74], [12.06, 11.14, 12.44], [2.4, 9.58, 6.69], [7.74, 5.44, 7.65], [13.17, 5.73, 6.32], [13.92, 13.54, 1.19], [12.34, 13.31, 9.64]]}}, "density": {"method": "The volume that VASP's r²SCAN+rVV10 gave after the learned potential's quench.", "known_error": "It was about 4% under the measured density in 32 chalcogenide glasses and films.", "g_per_cm3": 5.43}, "thermal_conductivity": {"method": "Calculated by the harmonic theory of Allen and Feldman, in r²SCAN+rVV10 without spin, by our plane-wave PAW DFT code. That relaxed the cell's atoms again at its volume, to 0.003 eV/Å, and found its force constants by perturbation theory, at 300 eV and Γ. They were interpolated to 4×4×4 wavevectors. The long-ranged forces of the Born charges are left out in this cell, where the filled and empty levels at that k-point, which may be a defect's, lie within 0.5 eV, and the levels there are smeared by 0.05 eV. A mode's diffusivity sums its couplings to the others by the heat flux, and we gave that sum's delta function a Gaussian's standard deviation of 0.36 meV, which is four spacings of the lower half of the modes. The modes have Bose–Einstein statistics, and the structure is frozen at every temperature. Anharmonicity, the long free paths of sound waves, any electrons' heat and a film's interfaces are left out.", "known_error": "It usually reads low, and it failed its check on changes. For about 35 chalcogenide glasses and films at room temperature, it gave a median of about 0.75 of the measured value, and 0.6 to 1.15 for eight in ten. Most bulk selenides read about 0.7, as did Ge₂Sb₂Te₅, the best-measured film, while one laboratory's films and two Te-rich glasses mostly read high. It followed the changes among bulk Ge–Ga–Se glasses, but among like tellurides it did worse than assuming none. Other temperatures are unchecked, and many such glasses soften or crystallise below 600 K.", "at_300_k_w_per_m_k": 0.167, "along_x_y_and_z_at_300_k_w_per_m_k": [0.168, 0.169, 0.163], "by_temperature_w_per_m_k": {"100 K": 0.153, "150 K": 0.161, "200 K": 0.164, "250 K": 0.166, "300 K": 0.167, "400 K": 0.167, "500 K": 0.168, "600 K": 0.168}}, "run_times": ["r²SCAN+rVV10 relaxation, perturbation theory and Allen–Feldman sums in our DFT code (103 atoms): 1,121 s on 16 vCPUs (AMD EPYC)."]}